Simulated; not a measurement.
{"formula": "Ti4GaAl5", "space_group": "P4/m", "property": "Bader charges", "method": {"name": "r²SCAN, with Bader's analysis of the density", "program": "our DFT code", "known_error": "In our tests on over 100 crystals, our DFT code's and VASP's mean charges of an element differed by 0.01 e in the median, and by about 0.3 e at most, in perchlorates, where our DFT code's match a calculation with all the electrons."}, "notes": ["Sites are numbered by element in the order of the structure's list, and are given only where an element's atoms differ by 0.05 e or more.", "A Bader charge is not an oxidation state: in a salt it's usually smaller, and in an alloy it also counts how the atoms share the space.", "Our own script averages the atoms' charges, and gives any maximum of the density on a bond between two like atoms of a non-metal or metalloid to those atoms.", "Electrons between the atoms, as in an electride, count as an atom's unless the density has a maximum there."], "structure": {"cell": {"a": 6.283, "c": 4.02}, "sites": [["Ti", "4j", 0.1965, 0.3759, 0], ["Ga", "1a", 0, 0, 0], ["Al", "1d", 0.5, 0.5, 0.5], ["Al", "4k", 0.1023, 0.6874, 0.5]], "relaxed_in": "r²SCAN", "starting_structure": "a calculated one from the Open Quantum Materials Database"}, "values": {"mean_charges_e": {"Ti": 0.88, "Ga": -1.06, "Al": -0.49}, "charges_of_unlike_sites_e": {"Al1": -0.41, "Al2": -0.51}, "mean_basin_volumes_Å3": {"Ti": 12.5, "Ga": 19.9, "Al": 17.8}}, "ground_state": {"method": "r²SCAN", "program": "our DFT code", "energy_above_hull_meV_per_atom": 11, "magnetic_order": "none"}, "run_times": {"this_property": ["Our DFT code, r²SCAN single point with Bader charges (10 atoms, 576 k-points): 34 s on 4 vCPUs (Intel Xeon)."]}}